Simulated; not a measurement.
{"formula": "MnBr2", "space_group": "P-3m1", "property": "magnetocrystalline anisotropy and orbital moments", "method": {"name": "r²SCAN with spin–orbit coupling, in the projected form, by second variation", "program": "dft", "known_error": "On insulators with first-row d³ or high-spin d⁵ ions in our tests, it missed the measured anisotropy by up to 0.35 meV per magnetic atom. On eight of those in the DFT code, second variation missed by up to 0.13 meV, which was half of that crystal's measured value, and gave the wrong sign for one with a tiny anisotropy. r²SCAN has no unique form for spins that can tilt. On 60 random magnets with small cells, in the DFT code but with older PAW data and coarser k-meshes, the spin–orbit part in its multicollinear form, which we trust less, differed from the projected form's by a median of 21%, and had the other sign for 6. In the projected form, second variation came within 10% of self-consistent runs for 56 of the 58 of those that had both."}, "notes": ["These values belong to the calculated collinear order, which may well not be the real one, and another order would have others.", "The anisotropy is for 0 K, and includes the dipolar energy. We haven't tested the orbital moments against measurements.", "The remaining notes are on the crystal's structure and ground state.", "In our tests on five chlorides and bromides, the gap in r²SCAN with a U was up to 1.5 eV too narrow.", "r²SCAN+U+rVV10 can choose the wrong magnetic order, or give one to a crystal that really has none."], "caution": "Some of these results are doubtful; see the notes after them.", "structure": {"cell": {"a": 3.861, "c": 6.243}, "sites": [["Mn", "1a", 0, 0, 0], ["Br", "2d", "1/3", "2/3", 0.243]], "relaxed_in": "r²SCAN+U+rVV10 (U = 1.7 eV on Mn)", "starting_structure": "a calculated one from the Materials Project"}, "values": {"anisotropy_constant_MJ_per_m3": -0.29, "anisotropy_energy_meV_per_magnetic_atom": -0.15, "easy_plane_at_right_angles_to": "c", "direction_is_clear_of_the_known_error": false, "orbital_moments_μB": {"spins along c": {"Mn": 0.012, "Br": 0.002}, "spins along a": {"Mn": 0.012, "Br": 0.003}}}, "ground_state": {"method": "r²SCAN+U+rVV10", "program": "dft", "energy_above_hull_meV_per_atom": 0, "magnetic_order": "antiferromagnetic"}, "notes_on_the_results": {"notes": ["In the calculated order, spins are parallel out to 3.86 Å, and opposed in all of the Mn–Mn pairs at 6.24 Å and in none at 6.69 Å. The real crystal's pattern can be another.", "Spin–orbit coupling is added to the collinear state by second variation. In r²SCAN the spin moments within atomic spheres are Mn ±4.52, Br ±0.09 μB. This calculation leaves out the U, so its moments and gap differ from the ground state's. Without spin–orbit coupling, and on a rough k-mesh, the gap is about 2.7 eV.", "The spins come out lying in the plane at right angles to c. Along c they cost 0.146 meV per magnetic atom more, so K = −0.290 MJ/m³. In our tests on insulators semilocal functionals have missed by as much as this K, so which direction is easiest is in some doubt.", "In meV per magnetic atom, the energy along a less that along c is made of +0.035 from spin–orbit coupling in second variation and −0.181 from the dipolar fields between the atoms (without a sample's shape). Half the change in each element's spin–orbit energy is Mn +0.015, Br +0.018. That splits what two elements cause together equally between them, and would add up to the first part if second order were exact.", "Orbital moments are means over a site's atoms, projected on orthogonalised (Löwdin) atomic orbitals, in second variation, and positive where parallel to the atom's spin.", "The dipolar part is summed over the spin density of the run without spin–orbit coupling. It leaves out each atom's field on itself, taking an atom to be all the points that lie nearest to it. With touching spheres as the atoms, it would be −0.180 meV per magnetic atom, in place of −0.181.", "In its projected form, r²SCAN sees the spin density only along the direction that is being tested, so a tilt of the spins away from that direction has no exchange field.", "The finest k-mesh has 576 points, with a smearing of 0.05 eV. The directions are compared by their free energies at that smearing. The PAW data and the cutoff, of 528 eV, are the defaults of the DFT code."]}, "run_times": {"this_property": ["r²SCAN single point (6 atoms, 72 k-points, spin-polarised): 16 s on 4 vCPUs (Intel Xeon).", "NumPy and SciPy, dipolar sum over the spin density: 8 s on 4 vCPUs (Intel Xeon).", "r²SCAN single point with force-theorem magnetic anisotropy, continued from the converged state, 2 runs (6 atoms, 72 k-points, spin-polarised): 44 s and 80 s (576-point k-mesh for the non-self-consistent bands) on 4 vCPUs (Intel Xeon).", "Together these used 9.9 vCPU-minutes."]}}